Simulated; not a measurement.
{"property": "capture of carriers at a defect's level", "host": "silicon", "formula": "Si", "space_group": "Fd-3m", "defect": "Se on a site of Si next to an interstitial O", "symbol": "Se_Si–O_i", "level": "(+1/0)", "series": ["Capture at the levels of Se_Si–O_i in silicon", "Capture at the (+1/0) level of Se_Si in silicon, alone and with a neighbouring defect", "Capture at the (+1/0) level of O_i in silicon, alone and with a neighbouring defect"], "method": "Every value is calculated by DFT, and not measured, in our plane-wave PAW DFT code. Each is under its method's name: the screened hybrid HSE06; DD-r²SCAN, which is r²SCAN with a share of 1/ε∞ = 0.089 of unscreened exact exchange; the middle-range hybrid HISS; or plain r²SCAN, whose gap is too narrow. The cell has 216 sites, on r²SCAN's lattice, with a shifted 2×2×2 k-mesh and smooth cutoffs centred on 510 eV (HSE06 and HISS) and 540 eV (DD-r²SCAN and r²SCAN). Each charge's start came from a search of many sites, shapes and spins in r²SCAN and HSE06, on an earlier build. HSE06 relaxed those starts. To find two states that a downhill path joins, one charge's structure is then given the other charge and relaxed. Each method relaxed both states at those spins, and followed each along the line through the minima, with closed shells kept unpolarised. Lower electronic states were searched for at both minima's structures, and not at the other points. The points take a looser SCF tolerance than the default, which moved a test's energy by under 0.2 meV. Where the carrier leaves its orbital on the defect, the difference of the two curves is extended as a straight line. Levels have Kumagai and Oba's correction (Phys. Rev. B 89, 195205), and count from that method's own band edges. Cross-sections follow Alkauskas, Yan and Van de Walle (Phys. Rev. B 90, 075202), on each method's anharmonic curves. All take HSE06's electron–phonon coupling with the bands within 26 meV of the edge, uncorrected for the cell's charge, and a point charge's Sommerfeld factor at HSE06's harmonic mean mass. That analysis is by our own code. There is no spin–orbit coupling, dispersion term, vibrational entropy or narrowing of the gap by vibrations.", "lab_check": {"result": "This kind missed most of the marks that were set before it was compared with measurements. Only its levels passed. The figures are HSE06's, mostly for Si, Ge and GaN, and no gate oxide or silicon nitride was checked.", "levels": "Passed in HSE06 and DD-r²SCAN, and missed in the other two. 55 of 57 were found, and missed by 0.13 eV on average (10% of the gap), and by up to 0.67. DD-r²SCAN's missed by 0.13, HISS's by 0.18 and r²SCAN's by 0.28. Differences within a host missed by 0.14 eV, which is 90% of their mean size, though those over 0.2 eV had the right sign in 93% of pairs. The only three in oxides (Ga₂O₃ and ZnO) were all about 0.4 eV too shallow (34 to 71% of their depth). HSE06's gaps of GaN and AlN are 8% too narrow, and the other hybrids' 5 to 16% too wide. Oxides' gaps may be further off.", "relaxation_energies": "Missed. 20 were too large by 0.17 eV on average (53% of the measured mean), as an offset and not a factor, and the other hybrids' were larger still. In GaN about 0.07 eV of that comes from how the measured ones are defined. Changes within a host were good to 28%, and those over 0.1 eV had the right sign in 96% of pairs. Ten phonon energies were 37% too low, largely as they leave out the ions beyond the cell.", "light": "Missed. All 16 energies were too low, by 0.45 eV on average (17%; DD-r²SCAN's missed by 12% and HISS's by 11%) and by up to 1.3 in ZnO, though changes over 0.2 eV within a host all had the right sign. Ten widths in GaN were within 11% on average, but their order was unreliable.", "cross_sections": "Missed badly. 30 of 44 got a value. The 16 that release under three times their relaxation energy were off by a median factor of 10, and by up to 10⁵. The other 14 were off by a median factor of about 6,000, and by up to 10¹⁰ or more, nearly all too low, as were all 7 at attractive centres.", "barriers": "Missed. The cross-sections' own had a value for only 11, which missed by 0.02 eV on average, or as much as their size. Of the 16 classical barriers on the curves, 8 were under 0.1 eV, and the rest were 0.12 to 2.3 eV. So a high barrier or a small cross-section here doesn't show that the real capture is slow."}, "known_error": "A random sample, of 69 levels of 25 defects, was repeated in HSE06 in a cell about twice as large, at one k-point. In gaps over 2 eV the levels moved by 0.3% of the gap on average, the relaxation energies by 1.5% of their mean and the barriers by 5% of theirs. In narrower gaps those were 1.3%, 7% and 27%, the last mostly in a few cases. Cross-sections typically moved under twofold, but at worst by over 10⁵ (in Ge). By the later, fuller set of those repeats, about one in nine distances between the minima, and one in seven Huang–Rhys factors, moved by 10% or more. Searching 26 crossings in all coordinates changed their barriers by about 20% of their mean, and lowered 5 by over 0.1 eV. In a small cell, VASP's HSE06 repeated 172 sums of the two relaxation energies to 0.3% of their mean in the wider gaps, and to 0.5% in the narrower. In one more it ended in another electronic state, and was 55% higher. A barrier that rests on an extended curve is rough. Searching 61 defects again, with three times the random moves, found a lower state at 7 of their 183 stable charges (4%).", "definitions": "Q is the mass-weighted distance along the straight line from the higher charge's minimum (x = 0) to the lower's (x = 1). A charge's relaxation energy is its energy at the other's structure above its own minimum. Its phonon energy is from the cell's curvature along Q about that minimum, and its Huang–Rhys factor counts the phonons in its relaxation. A barrier on the curves is the least classical energy at which the two states meet, with the carrier at its band's edge. Tunnelling or a crossing off the line can make a real activation energy far lower, and a repulsive centre's field adds to it. Marcus's is (released − λ)²/4λ, for the mean relaxation energy λ, where the two are within twofold. A capture is inverted if it releases more than the final charge's relaxation energy. Light's energies are vertical ones, between the level and that band's edge. They're given where they lie in the gap and both charges keep the carrier on the defect, and don't show that it glows. A width is at half height, for a Gaussian. It takes one vibration along the line for all those in the cell, and so is narrower than they would give wherever soft and stiff ones both take part. A cross-section is for direct capture by many phonons alone, into one final structure, and is the coefficient over √(3kT/m), with the density-of-states mass. It leaves out capture through excited or hydrogen-like states, other vibrations, Auger capture and light, so a real one can be far larger. The carrier is taken to be in its band, though many oxides trap holes by themselves. A host's atom between the sites, with an empty site beside it, has sometimes just swung aside by about 1 Å, with its bonds whole. A small v is a vacancy.", "band_gap_eV": {"HSE06": 1.14, "DD-r²SCAN": 1.15, "HISS": 1.42, "r²SCAN": 0.77}, "level_above_valence_band_eV": {"HSE06": 0.96, "DD-r²SCAN": 0.92, "HISS": 1.28, "r²SCAN": 0.63}, "distance_between_the_minima_u½Å": {"HSE06": 0.48, "DD-r²SCAN": 0.47, "HISS": 1.79, "r²SCAN": 0.42}, "longest_move_of_an_atom_Å": {"HSE06": 0.03, "DD-r²SCAN": 0.03, "HISS": 0.14, "r²SCAN": 0.03}, "states": [{"charge": 1, "net_spin_μB": 1, "structure_in_HSE06": "One O lies between the sites, with 2 Si at 1.60 to 1.63 Å. One Se lies on a 4-fold site of Si, with 4 Si at 2.42 to 2.58 Å and 1 O at 2.87 Å. Those two atoms are 2.87 Å apart. Of the host's other atoms, these have drawn apart: Si–Si from 2.36 to 3.15 Å.", "relaxation_energy_eV": {"HSE06": 0.02, "DD-r²SCAN": 0.02, "HISS": 0.05, "r²SCAN": 0.02}, "phonon_energy_meV": {"HSE06": 29, "DD-r²SCAN": 29, "HISS": 18, "r²SCAN": 28}, "Huang_Rhys_factor": {"HSE06": 0.78, "DD-r²SCAN": 0.75, "HISS": 2.7, "r²SCAN": 0.6}}, {"charge": 0, "net_spin_μB": 0, "structure_in_HSE06": "One O lies between the sites, with 2 Si at 1.61 to 1.63 Å. One Se lies on a 4-fold site of Si, with 4 Si at 2.42 to 2.61 Å and 1 O at 2.85 Å. Those two atoms are 2.85 Å apart. Of the host's other atoms, these have drawn apart: Si–Si from 2.36 to 3.15 Å.", "relaxation_energy_eV": {"HSE06": 0.02, "DD-r²SCAN": 0.02, "HISS": 0.05, "r²SCAN": 0.02}, "phonon_energy_meV": {"HSE06": 28, "DD-r²SCAN": 28, "HISS": 11, "r²SCAN": 27}, "Huang_Rhys_factor": {"HSE06": 0.76, "DD-r²SCAN": 0.73, "HISS": 4.6, "r²SCAN": 0.57}}], "electron_capture": {"reaction": "Se_Si–O_i(+1) + e⁻ → Se_Si–O_i(0)", "centre": "attractive", "energy_released_eV": {"HSE06": 0.18, "DD-r²SCAN": 0.23, "HISS": 0.15, "r²SCAN": 0.15}, "barrier_rests_on_an_extended_curve_in": "HSE06, DD-r²SCAN and r²SCAN", "barrier_on_the_curves_eV": {"HSE06": 0.47, "DD-r²SCAN": 0.77, "HISS": "not found, as the level stops moving", "r²SCAN": 0.41}, "Marcus's_barrier_eV": {"HSE06": 0.3, "DD-r²SCAN": 0.52, "HISS": 0.05, "r²SCAN": 0.26}, "emitted_light_eV": {"HSE06": 0.16, "DD-r²SCAN": 0.21, "HISS": 0.09, "r²SCAN": 0.13}, "its_width_at_0_K_eV": {"HSE06": 0.06, "DD-r²SCAN": 0.06, "HISS": 0.05, "r²SCAN": 0.05}, "absorbed_light_that_frees_the_carrier_eV": {"HSE06": 0.21, "DD-r²SCAN": 0.25, "HISS": 0.19, "r²SCAN": 0.16}, "no_cross_section": "No usable electron–phonon coupling was obtained."}, "hole_capture": {"reaction": "Se_Si–O_i(0) + h⁺ → Se_Si–O_i(+1)", "centre": "neutral", "energy_released_eV": {"HSE06": 0.96, "DD-r²SCAN": 0.92, "HISS": 1.28, "r²SCAN": 0.63}, "barrier_on_the_curves_eV": {"HSE06": "over 2.5", "DD-r²SCAN": "over 2.5", "HISS": "over 2.5", "r²SCAN": "over 2.5"}, "Marcus's_barrier_eV": {"HSE06": "over 2.5", "DD-r²SCAN": "over 2.5", "HISS": "over 2.5", "r²SCAN": "over 2.5"}, "emitted_light_eV": {"HSE06": 0.93, "DD-r²SCAN": 0.9, "HISS": 1.23, "r²SCAN": 0.61}, "its_width_at_0_K_eV": {"HSE06": 0.06, "DD-r²SCAN": 0.06, "HISS": 0.02, "r²SCAN": 0.05}, "absorbed_light_that_frees_the_carrier_eV": {"HSE06": 0.98, "DD-r²SCAN": 0.94, "HISS": 1.33, "r²SCAN": 0.64}, "doubts_on_the_cross_section": "In HSE06 the capture releases over three times its relaxation energy, where one vibration gives far too little, and other routes usually take over.", "direct_multiphonon_cross_section_at_300_K_cm²": {"HSE06": "under 1e-24", "DD-r²SCAN": "under 1e-24", "HISS": "under 1e-24", "r²SCAN": "under 1e-24"}, "in_HSE06": {"coupling_eV_per_u½Å": 0.004, "coupling_taken_at": "Se_Si–O_i(+1)", "Sommerfeld_factor_at_300_K": 1.0}}, "agreement_between_methods": {"the_level_lies": {"in the gap's upper half": "HSE06, DD-r²SCAN, HISS and r²SCAN"}, "the_lower_barrier_on_the_curves_is": {"the electron's": "HSE06, DD-r²SCAN and r²SCAN"}, "the_electron's_capture_is": {"inverted": "HSE06, DD-r²SCAN, HISS and r²SCAN"}, "the_hole's_capture_is": {"inverted": "HSE06, DD-r²SCAN, HISS and r²SCAN"}, "range_of_λ_among_the_hybrids_as_percent_of_its_mean": 95}, "atoms_in_HSE06": {"orbital_that_takes_the_carrier": "By Löwdin's projections at x = 0.5 and one k-point, which can make like atoms differ, it has 16% on Si4 (mostly p), 11% on Si5 (mostly p), 8% on Si1 (mostly p), 7% on Se1 (mostly s) and 6% on Si3 (mostly p), and 18% on the half of the atoms that is furthest from the defect.", "bonds_and_near_distances_that_change_most_Å_from_+1_to_0": ["Si5–Se1 2.585 → 2.615", "Si4–Se1 2.584 → 2.612", "Si9–Si5 2.340 → 2.325", "Si4–Si8 2.340 → 2.326", "Si11–Si5 2.331 → 2.319", "Si4–Si10 2.331 → 2.319"], "columns": "atom | place at x = 0, in Å from the defect's middle | move to x = 1, in Å | moments at x = 0 and 1, in μB", "nearest_atoms": ["Se1 | -1.01 -0.19 1.01 | 0.00 0.00 0.00 | 0.05 0.00", "O1 | 1.01 0.19 -1.01 | -0.02 -0.01 0.02 | 0.01 0.00", "Si1 | 0.29 1.43 -0.29 | -0.01 0.01 0.01 | 0.06 0.00", "Si2 | 2.05 -0.51 -2.05 | -0.02 0.01 0.02 | 0.00 0.00", "Si3 | -2.38 1.25 2.38 | 0.00 0.01 0.00 | 0.06 0.00", "Si4 | -2.34 -1.71 -0.60 | -0.02 -0.02 -0.01 | 0.14 0.00", "Si5 | 0.60 -1.71 2.34 | 0.01 -0.02 0.02 | 0.14 0.00", "Si6 | 0.53 -1.72 -3.33 | -0.01 0.00 0.01 | 0.00 0.00", "Si7 | 3.33 -1.72 -0.53 | -0.01 0.00 0.01 | 0.00 0.00", "Si8 | -3.61 -3.00 0.89 | 0.00 0.00 -0.01 | 0.02 0.00", "Si9 | -0.89 -3.00 3.61 | 0.01 0.00 0.00 | 0.02 0.00", "Si10 | -3.62 -0.23 -1.87 | 0.00 -0.01 0.00 | 0.02 0.00", "Si11 | 1.87 -0.23 3.62 | 0.00 -0.01 0.00 | 0.02 0.00"]}, "curves_in_HSE06": {"columns": "x | Q in u½Å | the cell's energy in eV above its own minimum, of Se_Si–O_i(+1) | of Se_Si–O_i(0). Brackets mark a point that the curve leaves out, as one charge's electrons are changing their state there or before it, and a dash one that wasn't obtained.", "points": ["-10.88 | -5.21 | 2.617 | –", "-7.92 | -3.80 | 1.394 | (1.604)", "-5.18 | -2.48 | 0.599 | (0.783)", "-2.50 | -1.20 | 0.140 | 0.256", "0.00 | 0.00 | 0.000 | 0.021", "0.25 | 0.12 | 0.001 | 0.012", "0.50 | 0.24 | 0.006 | 0.005", "0.75 | 0.36 | 0.013 | 0.001", "1.00 | 0.48 | 0.022 | 0.000", "3.57 | 1.71 | 0.282 | 0.141", "6.29 | 3.01 | 0.874 | 0.601", "9.07 | 4.35 | 1.807 | 1.399", "12.00 | 5.75 | 3.142 | 2.598"]}, "host_crystal": {"primitive_cell_Å": ["0.0000 2.7221 -2.7221", "-2.7221 -2.7221 0.0000", "0.0000 2.7221 2.7221"], "supercell_matrix": [[-3, -6, -3], [-3, 0, 3], [-3, 0, -3]], "nearest_image_Å": 16.3, "means_over_directions_in_HSE06": {"optical_permittivity": 11.22, "static_permittivity": 11.2}, "masses_of_one_band_and_valley_in_HSE06": {"electron": {"density_of_states": 0.32, "harmonic_mean": 0.26}, "hole": {"density_of_states": 0.57, "harmonic_mean": 0.22}}}, "notes_on_the_results": {"notes_with_values_in_HSE06_unless_they_name_another_method": ["In HISS the level stops moving along the line before it reaches the conduction band. An excited state, which an extended curve may follow, or other motions could still take it there, so this doesn't show that electrons are captured slowly."]}, "run_times": ["HSE06 relaxation and search for lower electronic states in our DFT code, 3 runs (217 atoms): 46 to 70 s each on one H200.", "HSE06 in our DFT code: both charges' relaxations, the points of both curves, and the searches for lower electronic states (217 atoms): 535 s on one H200.", "HSE06 relaxation of the perfect supercell, and band edges in the primitive cell, in our DFT code (216 atoms): 22 s on one H200.", "HSE06 electron–phonon couplings with the band edges in our DFT code (217 atoms): 543 s on one H200.", "DD-r²SCAN in our DFT code: both charges' relaxations, the points of both curves, and the searches for lower electronic states (217 atoms): 881 s on one H200.", "DD-r²SCAN relaxation of the perfect supercell, and band edges in the primitive cell, in our DFT code (216 atoms): 25 s on one H200.", "HISS in our DFT code: both charges' relaxations, the points of both curves, and the searches for lower electronic states (217 atoms): 681 s on one H200.", "HISS relaxation of the perfect supercell, and band edges in the primitive cell, in our DFT code (216 atoms): 36 s on one H200.", "r²SCAN in our DFT code: both charges' relaxations, the points of both curves, and the searches for lower electronic states (217 atoms): 2,582 s on 32 vCPUs (AMD EPYC).", "r²SCAN relaxation of the perfect supercell, and band edges in the primitive cell, in our DFT code (216 atoms): 52 s on 32 vCPUs (AMD EPYC)."]}